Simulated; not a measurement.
{"formula": "Ca6As2ON", "space_group": "P4/mmm", "property": "relaxed structure and formation energy", "method": {"name": "r²SCAN", "program": "dft", "known_error": "On compounds other than oxides and halides in our tests, it missed measured formation enthalpies by 0.06 eV per atom and volumes by 1.6% on average. Its competing phases and elements may have used any of our builds. Put on one zero, their energies agreed within 0.13 meV per atom in nine of ten, but about one magnetic run in fifty ended in another state."}, "notes": ["A learned potential took the relaxation's first steps, and DFT finished it. No distortion of lower symmetry was looked for, except any that an order of spins or orbitals brings, so the crystal may be unstable against one.", "The hull is built from a list of measured and predicted phases of these elements, in the same method. Most of those were relaxed by a learned potential and then loosely by DFT, which in a few left the potential's cell as it was.", "The states at the Fermi level are averaged over about 0.1 eV.", "A label such as Ca1 counts that element's sites, in the structure's order.", "The formation energy is relative to fcc Ca, black As (not its usual form), O₂ molecules and N₂ molecules.", "Our list of phases has no other structure of this formula, so none was compared."], "structure": {"cell": {"a": 4.703, "c": 9.415}, "sites": [["Ca", "2e", 0, 0.5, 0.5], ["Ca", "2f", 0, 0.5, 0], ["Ca", "2g", 0, 0, 0.2533], ["As", "2h", 0.5, 0.5, 0.2395], ["O", "1a", 0, 0, 0], ["N", "1b", 0, 0, 0.5]], "relaxed_in": "r²SCAN", "before_relaxation": {"source": "a calculated one from the Alexandria database", "space_group": "P4/mmm", "cell": {"a": 4.744, "c": 9.491}, "sites": [["Ca", "2e", 0, 0.5, 0.5], ["Ca", "2f", 0, 0.5, 0], ["Ca", "2g", 0, 0, 0.2536], ["As", "2h", 0.5, 0.5, 0.2399], ["O", "1a", 0, 0, 0], ["N", "1b", 0, 0, 0.5]]}}, "values": {"formation_energy_eV_per_atom": -1.552, "energy_above_hull_meV_per_atom": 102, "cohesive_energy_eV_per_atom": 4.14, "band_gap_eV": 0.0, "states_at_fermi_level_per_eV_per_atom": 0.27, "unenhanced_sommerfeld_coefficient_mJ_per_K2_per_mol_of_atoms": 0.63, "density_g_per_cm3": 3.35, "volume_Å3_per_atom": 20.82, "magnetic_order": "none", "dimensions_of_bonding": 3, "is_polar": false, "nearest_neighbours_Å": {"Ca–N": 2.32, "Ca–O": 2.35, "Ca–As": 3.26}, "neighbours": {"Ca1": "2 N at 2.35 Å (180° apart), 8 Ca (4 at 3.31 and 4 at 3.33 Å) and 4 As at 3.40 Å [CaN₂As₄ octahedron, uneven bonds]", "Ca2": "2 O at 2.35 Å (180° apart) and 4 As at 3.26 Å [CaO₂As₄ octahedron]", "Ca3": "1 N at 2.32 Å, 1 O at 2.38 Å (N–Ca–O 180°), 8 Ca (4 at 3.31 and 4 at 3.35 Å) and 4 As at 3.33 Å [CaNOAs₄ octahedron, uneven bonds]", "As": "12 Ca (4 at 3.26, 4 at 3.33 and 4 at 3.40 Å)", "O": "6 Ca (4 at 2.35 and 2 at 2.38 Å)", "N": "6 Ca (2 at 2.32 and 4 at 2.35 Å)"}, "lowest_mixture_of_other_formulas": [{"formula": "Ca3AsN", "space_group": "Pnma", "share_of_atoms": 0.5, "formation_energy_eV_per_atom": -1.296, "structure_is_from": "the Materials Project"}, {"formula": "Ca4As2O", "space_group": "I4/mmm", "share_of_atoms": 0.35, "formation_energy_eV_per_atom": -1.953, "structure_is_from": "the Materials Project"}, {"formula": "CaO", "space_group": "Fm-3m", "share_of_atoms": 0.1, "formation_energy_eV_per_atom": -3.219, "structure_is_from": "the Materials Project"}, {"formula": "Ca", "share_of_atoms": 0.05}], "energy_above_that_mixture_meV_per_atom": 102}, "notes_on_the_results": {"notes": ["Through its 4 As and 2 N, Ca1 shares faces with 8 Ca, edges with 4 Ca, and corners with 22 Ca (Ca–N/As–Ca 117 to 180°). Through its 4 As and 2 O, Ca2 shares faces with 8 Ca, edges with 4 Ca, and corners with 22 Ca (Ca–O/As–Ca 120 to 180°). Through its 4 As, 1 O and 1 N, Ca3 shares faces with 8 Ca, edges with 4 Ca, and corners with 22 Ca (Ca–N/O/As–Ca 117 to 180°).", "No moments survive from a start with parallel spins."]}, "run_times": {"relaxation_and_ground_state": ["The learned potential PET-MAD, first guess at the structure, which DFT may not use (10 atoms): 17 s on 4 vCPUs (AMD EPYC).", "r²SCAN single point, 4 runs (10 atoms): from 7 s (192 k-points, light settings) to 15 s (432 k-points) on 4 vCPUs (AMD EPYC), summing to 45 s.", "r²SCAN relaxation (10 atoms, 192 k-points, 4 steps): 8 s on 16 vCPUs (AMD EPYC).", "r²SCAN single point with band energies (10 atoms, 216 k-points, bands at 121 k-points): 10 s on 16 vCPUs (AMD EPYC).", "Together these used 8.9 vCPU-minutes."]}}